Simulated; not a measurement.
{"formula": "Co3Ga", "space_group": "Pmmn", "property": "plasma frequency and Fermi velocity", "method": {"name": "r²SCAN", "program": "The DFT code and BoltzTraP2 26.3.1", "known_error": "In our tests on 28 metals, its plasma frequencies missed the measured ones by 13% in the median and were mostly too high, most of all in the magnets Fe and FeSn, at 1.7 and 2.6 times the measured."}, "notes": ["BoltzTraP2 interpolated the bands from 2508 irreducible k-points. The sums over the Fermi surface are at 300 K, without spin–orbit coupling. The plasma frequency is Drude's, unscreened. All electrons are taken to have one mean free path λ, which isn't calculated. Correlations that make electrons heavier are left out.", "These are the figures of the magnetic order that is given, and can change much with that order.", "The remaining notes are on the crystal's structure and ground state.", "r²SCAN puts the magnetic metals Cr, Fe and Co too low in energy beside many of their compounds, so one that has been made can seem unstable, most of all where that element is among its competing phases.", "r²SCAN can give a metal moments that are too large, or that the real one lacks, and can choose the wrong order."], "values": {"plasma_frequency_eV": 5.83, "rms_fermi_velocity_1e5_m_per_s": 4.7, "resistivity_times_mean_free_path_1e-16_ohm_m2": 9.65, "lowest_plasma_frequency_eV": 5.47, "highest_plasma_frequency_eV": 6.5, "resistivity_times_mean_free_path_along_best_axis_1e-16_ohm_m2": 8.1, "resistivity_times_mean_free_path_along_worst_axis_1e-16_ohm_m2": 12.8, "spin_polarisation_of_current_percent": 76}, "structure": {"origin_choice": 2, "cell": {"a": 4.163, "b": 4.951, "c": 4.408}, "sites": [["Co", "2a", 0.25, 0.25, 0.1628], ["Co", "4e", 0.25, 0.0037, 0.66], ["Ga", "2b", 0.25, 0.75, 0.1629]], "relaxed_in": "r²SCAN", "starting_structure": "a calculated one from the Open Quantum Materials Database"}, "ground_state": {"method": "r²SCAN", "program": "dft", "energy_above_hull_meV_per_atom": 60, "magnetic_order": "ferromagnetic"}, "notes_on_the_results": {"notes": ["The plasma frequency is 6.50 eV along a, 5.47 along c and 5.47 along b, with a root mean square of 5.83.", "The resistivity times λ is 8.10 × 10⁻¹⁶ Ω m² along b, 9.14 along a and 12.8 along c, with a harmonic mean of 9.65.", "The mean plasma frequency is 5.47 eV for the majority spin and 2.02 eV for the minority spin, which add in squares. In these sums the two spins have 0.15 and 0.52 states per eV and atom, with root-mean-square velocities of 9.26 and 1.85 × 10⁵ m/s. With one relaxation time, the current's spin polarisation is 76%, in favour of the majority spin.", "The remaining notes are on the crystal's structure and ground state.", "Another structure of this formula, one built by analogy with a form of Fe₃Ga, in space group Fm-3m, lies 49 meV per atom below the crystal."]}, "run_times": {"this_property": ["r²SCAN single point with band energies, 12 runs (8 atoms, 896 k-points, spin-polarised): from 21 s (bands at 144 k-points) to 31 s (bands at 476 k-points) on 16 vCPUs (AMD EPYC), summing to 5.2 min.", "BoltzTraP2, band interpolation and Boltzmann transport, 4 runs (8 atoms): from 36 s (16 bands, 144 irreducible k-points) to 63 s (17 bands, 2,508 irreducible k-points) on 4 vCPUs (Intel Xeon), summing to 3.1 min.", "Together these used 95 vCPU-minutes."]}}